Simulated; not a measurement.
{"series": "On bare NiO(100), one Ni atom takes one tfac after another", "what_changes": "their number", "about": "These values are gathered from the members' own records, and the series may have further members that aren't given here. A pair of members is compared in the methods that have both. The methods disagree on it if two put it in opposite orders, each by more than any stated margin, and it's otherwise too close to tell if one is within that margin. Signs are counted likewise. A percentage is null where the mean size is within the margin. Agreement between methods doesn't show that they're right.", "quantities": [{"quantity": "the energy to take up the last ligand from its acid, in eV", "methods_and_checks": ["A model of a step in thermal atomic layer etching. Materials and reagents are varied systematically, so this pair needn't be a known or workable etch. Each value is the energy of its equation's right side less the left, so a large positive one is a very unfavourable step. What isn't in square brackets is a gas. Each gas is the one written molecule, though some would condense or form dimers, as those of Al and Ga do strongly. Plane-wave PAW DFT, with no zero-point terms. Learned potentials proposed the structures, r²SCAN+rVV10 converged them, and any other method is a single point on those. RPBE has no dispersion term, so can put a state that dispersion binds, as it does a large adsorbed molecule, far too high. This sort missed our check against whether acetylacetone etches oxide powders continuously, a little or not at all, which tests only an order. Over 9 cases, the energy of an atom's whole removal from one flat face in r²SCAN+rVV10 put 7 of 20 like pairs (35%) in the measured order, where the mark was 75% and chance gives 50%. So these energies alone don't tell which oxides an acid etches. No other acid was tested. Split afterwards, 4 of 6 pairs of one valence were right, but only 3 of the other 14. The likely reason is that these energies lack the entropy of the gas that is used up, and so favour a metal that takes more ligands. With two or more ligands on the atom, one search alone can miss a far lower form. "], "members": [{"member": "1", "note": "[surface] + Htfac → [Ni with 1 tfac, 1 H]. tfac is trifluoroacetylacetonate. HSE06-D3(BJ) is less sure here.", "r²SCAN+rVV10": -1.71, "HSE06-D3(BJ)": -1.42, "rev-vdW-DF2": -1.1, "RPBE": 0.7, "ωB97M-V": -1.7}, {"member": "2", "note": "[Ni with 1 tfac, 1 H] + Htfac → [Ni with 2 tfac, 2 H]. With 2 tfac, the Ni atom has moved 2.9 Å from its site, and is already partly removed. tfac is trifluoroacetylacetonate. HSE06-D3(BJ) is less sure here. Its own record lists a doubt.", "r²SCAN+rVV10": -1.61, "HSE06-D3(BJ)": -1.29, "rev-vdW-DF2": -1.4, "RPBE": 0.05, "ωB97M-V": -1.45}], "agreement": {"margin": 0.03, "all methods but RPBE": {"on_each_member's_sign": {"agree": 2, "disagree": 0}, "on_each_pair's_order": {"agree": 0, "disagree": 1}}, "all methods": {"on_each_member's_sign": {"agree": 0, "disagree": 2}, "on_each_pair's_order": {"agree": 0, "disagree": 1}}, "HSE06-D3(BJ) against r²SCAN+rVV10": {"on_each_member's_sign": {"agree": 2, "disagree": 0}, "on_each_pair's_order": {"agree": 1, "disagree": 0}, "mean_difference": 0.305, "mean_absolute_difference_as_percent_of_the_mean_size": 18.4, "mean_absolute_difference_in_changes_between_members_as_percent_of_their_mean_size": 30.0}, "rev-vdW-DF2 against r²SCAN+rVV10": {"on_each_member's_sign": {"agree": 2, "disagree": 0}, "on_each_pair's_order": {"agree": 0, "disagree": 1}, "mean_difference": 0.41, "mean_absolute_difference_as_percent_of_the_mean_size": 24.7, "mean_absolute_difference_in_changes_between_members_as_percent_of_their_mean_size": 400.0}, "ωB97M-V against r²SCAN+rVV10": {"on_each_member's_sign": {"agree": 2, "disagree": 0}, "on_each_pair's_order": {"agree": 1, "disagree": 0}, "mean_difference": 0.085, "mean_absolute_difference_as_percent_of_the_mean_size": 5.1, "mean_absolute_difference_in_changes_between_members_as_percent_of_their_mean_size": 150.0}, "RPBE against r²SCAN+rVV10": {"on_each_member's_sign": {"agree": 0, "disagree": 2}, "on_each_pair's_order": {"agree": 0, "disagree": 1}, "mean_difference": 2.04, "mean_absolute_difference_as_percent_of_the_mean_size": 122.6, "mean_absolute_difference_in_changes_between_members_as_percent_of_their_mean_size": 750.0}}}]}